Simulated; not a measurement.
{"formula": "Y4GaCSb", "space_group": "Cmcm", "property": "Mössbauer parameters", "of": {"nucleus": "121Sb"}, "method": {"name": "r²SCAN", "program": "dft", "known_error": "In our tests its isomer shifts missed 16 measured ones by 0.5 mm/s on average, and its quadrupole couplings missed 83 measured ones of various elements, three of them Sb's, by 10% in the median."}, "notes": ["The parameters are for atoms at rest. Velocities are for the γ ray of 37.13 keV. The coupling is eQVzz, for the ground level's tabulated quadrupole moment Q of −543 mb (Stone, IAEA, INDC(NDS)-0833, 2021).", "The isomer shift is against InSb, from the density at the nucleus by a straight line that is fitted to the measured shifts of 16 sites. In our tests that line put InSb itself at +0.47 mm/s, and not at zero. How well it ranks similar crystals hasn't been tested.", "Spin–orbit coupling is left out, which can move the gradients at and beside Sb. In our tests it moved some heavy elements' by next to nothing, and Bi's in Bi₂Se₃ by over half."], "values": {"sites": {"Sb": {"isomer_shift_mm_per_s": 1.74, "quadrupole_coupling_mm_per_s": 4.36, "Vzz_1e21_V_per_m2": -9.95, "asymmetry": 0.09, "Vzz_axis": "along b (towards a neighbouring Y)"}}}, "structure": {"cell": {"a": 6.717, "b": 15.567, "c": 6.722}, "sites": [["Y", "4c", 0, 0.0817, 0.25], ["Y", "4c", 0, 0.4087, 0.25], ["Y", "8d", 0.25, 0.25, 0], ["Ga", "4c", 0, 0.8845, 0.25], ["C", "4c", 0, 0.2508, 0.25], ["Sb", "4c", 0, 0.6083, 0.25]], "relaxed_in": "r²SCAN", "starting_structure": "a calculated one from the Alexandria database"}, "ground_state": {"method": "r²SCAN", "program": "dft", "energy_above_hull_meV_per_atom": 28, "magnetic_order": "none"}, "notes_on_the_results": {"notes": ["By Löwdin's projections, Sb's valence shell holds 1.52 s and 3.98 p electrons, of which the p orbital along the axis of Vzz holds 1.37 electrons, and the two across it 1.31 each on average. These counts move charge from anions to cations, so they compare only between sites with like neighbours, and to about 0.03 electron. In our tests an imbalance of under 0.2 electron followed the gradient poorly. In a few test crystals an s electron was worth about −19 mm/s of shift, and a p electron +1."]}, "run_times": {"this_property": ["r²SCAN single point with electric field gradients, 2 runs (14 atoms): 13 s (288 k-points) and 21 s (560 k-points) on 16 vCPUs (AMD EPYC).", "r²SCAN single point (14 atoms, 288 k-points): 20 s on 16 vCPUs (AMD EPYC).", "Together these used 14 vCPU-minutes."]}}